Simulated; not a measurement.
{"formula": "PbO", "space_group": "P4/nmm", "property": "point defect", "of": {"defect": "Bi on Pb's site"}, "method": {"name": "r²SCAN+rVV10 supercell at one k-point, searched from several starting structures in PBEsol, corrected for its size, and set against HSE06's band edges, with the energies of the states that are stable or nearly so from a larger supercell of 100 atoms", "program": "VASP 6.6.1, with our DFT code for the band edges and the permittivity, and pydefect 0.10.1 for the correction", "known_error": "Twenty donors' levels were 0.15 eV from measured ones on average, but the seven deeper than 0.1 eV were 0.4 off and the worst 1.4; formation energies were 0.5 eV off for Schottky and Frenkel pairs, nearly all in halides, and a like calculation of neutral oxygen vacancies was 0.8 eV off; those tests had no larger supercell."}, "notes": ["Charges from +1 to −1 were calculated, in a supercell of 48 atoms whose images lie 10.2 Å apart. There, at one mean-value k-point, away from Γ, VASP relaxed eight defect structures with PBEsol, and then, with r²SCAN+rVV10, the best at each charge that the defect held. A relaxation stops, often at its first step in the second functional, once it is predicted to gain under 4 meV more in the first or 8 meV in the second, and that gain is counted. One that runs out of steps may have up to 50 meV left. The size correction (after Kumagai and Oba) uses a static permittivity of 8.5 to 19.5 by axis.", "No charge more positive than +1 was calculated, so this Bi was never pentavalent, and a level may be missing low in the gap. Only the nearest neighbours are listed, so longer bonds may be left out.", "The remaining notes are on the crystal's structure and ground state.", "The gap in r²SCAN+rVV10 is typically 20 to 30% too narrow, by our tests."], "caution": "Some of these results are doubtful; see the notes after them.", "values": {"host_band_gap_eV": 1.89, "stable_charges": [1, 0], "further_charges_may_be_stable": true, "transition_levels": [{"charges": "+1/0", "above_valence_band_eV": 1.87, "below_conduction_band_eV": 0.02, "kind": "shallow donor"}], "formation_energy_with_fermi_level_at_valence_band_top_eV": {"+1": -1.09, "0": 0.78}, "formation_energy_with_fermi_level_in_mid_gap_eV": -0.15, "growth_for_these_energies": {"favours_the_defect": "most", "chemical_potentials_from_elements_at_0_K_eV": {"Bi": 0.0, "Pb": -0.3}, "in_equilibrium_with": ["elemental Bi", "solid Bi₂O₃ from the Materials Project"]}}, "structure": {"origin_choice": 2, "cell": {"a": 3.979, "c": 5.012}, "sites": [["Pb", "2c", 0.25, 0.25, 0.2363], ["O", "2a", 0.75, 0.25, 0]], "relaxed_in": "r²SCAN+rVV10", "starting_structure": "a measured one from the Crystallography Open Database"}, "ground_state": {"method": "r²SCAN+rVV10", "program": "our DFT code", "energy_above_hull_meV_per_atom": 0, "magnetic_order": "none"}, "notes_on_the_results": {"notes": ["Aligned by the mean electrostatic potential, HSE06's valence-band top lies 0.26 eV below r²SCAN+rVV10's, and its conduction-band bottom 0.13 eV above r²SCAN+rVV10's, whose gap is 1.50 eV with the supercell's settings. These values leave out spin–orbit coupling, which narrows the ground state's gap by 0.05 eV. Unless it is said below, a deep level stays put while those edges move, so its depth changes by that edge's shift.", "With r²SCAN+rVV10, VASP also relaxed the states that are stable or nearly so in a larger supercell, of 100 atoms whose images lie 12.9 Å apart, and corrected them likewise. That changed their energies by −0.01 eV at +1. The results include those changes, while the structures and any other state's energy are the first cell's. Counting from the valence-band top, the first cell alone gave (+1/0) shallow, about 0.021 eV from the conduction-band bottom by a hydrogen-like model.", "The level (+1/0) is shallow: no deeper state of its electron was found by a search that began in PBEsol, and a hydrogen-like model with a calculated band mass of 0.34 free-electron masses binds it by roughly 0.021 eV.", "At a charge of +1, it has 4 O at 2.20 Å, where Pb had 4 O at 2.32 Å.", "Spin–orbit coupling is left out, and could move a level in the 6p shell of Bi by half an eV or more, though hardly one in its 6s shell. At a charge of −1 the extra electrons spread widely from each of the search's usual starting structures that settled in PBEsol, whose conduction band lies too low. So two distorted starting structures were relaxed again at a k-point where that band lies 0.38 eV higher. The lowest structure that kept those electrons localised was relaxed in r²SCAN+rVV10 at the usual k-point, and kept them there too.", "With the Fermi level at the valence-band top, the formation energy is 3.69 eV at a charge of −1. By these runs that charge is never stable, and in a larger cell the defect may not keep it.", "O₂ is taken as no richer than at 1000 K and 1 bar, and all else is at 0 K. With the Fermi level less than 1.09 eV above the valence-band top its energy is below zero, so it would form until it had pushed the Fermi level back."]}, "run_times": {"this_property": ["Our DFT code, r²SCAN single point, 2 runs (4 atoms): 4 s (108 k-points) and 4 s (490 k-points) on 4 vCPUs (Intel Xeon).", "Our DFT code, r²SCAN single point with band energies, 3 runs (4 atoms): from 3 s (108 k-points, bands at 89 k-points) to 5 s (216 k-points, bands at 4 k-points) on 4 vCPUs, summing to 12 s.", "Our DFT code, HSE06 single point with band energies (4 atoms, 108 k-points, bands at 1 k-point): 11 s on 16 vCPUs (AMD EPYC).", "Our DFT code, r²SCAN DFPT Γ-point phonons, permittivity and Born charges with their ground state (4 atoms, 192 k-points, further k-points of its own for the field's response): 22 s on 4 vCPUs (AMD EPYC).", "pydefect, finite-size charge corrections, 12 runs: 2 to 6 s each on 4 vCPUs (AMD EPYC), summing to 34 s.", "Its runs, timed or not, include those on the perfect crystal, and any on an element, but not those behind its hull of competing phases."]}}